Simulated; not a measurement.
{"formula": "UNiRuPt", "space_group": "Pmmm", "property": "Mössbauer parameters", "of": {"nucleus": "99Ru"}, "method": {"name": "r²SCAN", "program": "dft", "known_error": "In our tests its isomer shifts missed 11 measured ones by 0.06 mm/s on average, of a range of 1.9."}, "notes": ["The parameters are for atoms at rest. Velocities are for the γ ray of 89.4 keV. The coupling is eQVzz, for the excited level's tabulated quadrupole moment Q of +231 mb (Stone, IAEA, INDC(NDS)-0833, 2021).", "The hyperfine field rests on the calculated magnetic order, leaves out its orbital and dipolar parts, which can be as large, and isn't given as a value. In our tests on two oxides, with parallel spins, it was 0.9 and 2.9 times the measured one.", "The isomer shift is against Ru metal, from the density at the nucleus by a straight line that is fitted to the measured shifts of 11 sites. Four of those are complex ions, which we calculated in salts of our own choice. We haven't compared this nucleus's calculated couplings with measured ones.", "Spin–orbit coupling is left out, which can move the gradients at and beside U and Pt. In our tests it moved some heavy elements' by next to nothing, and Bi's in Bi₂Se₃ by over half.", "The gradients are those of the magnetic state, whose order, uneven filling of the orbitals or slight distortion can give a site a gradient or an asymmetry that the structure's symmetry forbids.", "The remaining notes are on the crystal's structure and ground state.", "A partly filled 5f shell has several states in r²SCAN, and a calculation can end in one that is up to 0.1 eV per atom above the lowest, with another gap and another ranking of the magnetic orders. In our tests, r²SCAN's volumes for metals with moments on uranium ran from 4% too small to 7% too large.", "DFT can miss strong correlation in the 5f bands of uranium, so the real states at the Fermi level may be quite different."], "caution": "The crystal's structure or ground state is in some doubt; see the notes after the results.", "structure": {"cell": {"a": 3.818, "b": 3.88, "c": 4.197}, "sites": [["U", "1a", 0, 0, 0], ["Ni", "1d", 0.5, 0, 0.5], ["Ru", "1f", 0.5, 0.5, 0], ["Pt", "1g", 0, 0.5, 0.5]], "relaxed_in": "r²SCAN", "starting_structure": "a calculated one from the Alexandria database"}, "values": {"sites": {"Ru": {"isomer_shift_mm_per_s": -0.21, "quadrupole_coupling_mm_per_s": -0.78, "Vzz_1e21_V_per_m2": -10.0, "asymmetry": 0.33, "Vzz_axis": "along c", "contact_hyperfine_field_T": null}}}, "ground_state": {"method": "r²SCAN", "program": "dft", "energy_above_hull_meV_per_atom": 31, "magnetic_order": "ferromagnetic", "kind_of_order_is_decided_in_this_method": false}, "notes_on_the_results": {"notes": ["At Ru the calculation gives a contact hyperfine field of +10.2 T, counted as positive along the crystal's net spin moment.", "By Löwdin's projections, Ru's d orbitals hold 7.29 electrons, and dxy + dx²−y² − (dxz + dyz)/2 − dz² is +0.01, with z along the axis of Vzz. These counts move charge from anions to cations, so they compare only between sites with like neighbours, and to about 0.03 electron. A positive imbalance makes Vzz more positive, but uneven p orbitals, which aren't counted, often outweigh it.", "The remaining notes are on the crystal's structure and ground state.", "The ground state's moments on uranium are the spins alone, without the orbital moments that spin–orbit coupling brings. The real moments on uranium, and their order, may be quite different, and in many such metals they vanish.", "The magnetic order is undecided, since the lowest states are too close to rank with confidence. DFT often gives a metal weak moments that the real one lacks, so this one's may not be real.", "Spin–orbit coupling takes the ground state's density of states at the Fermi level from 0.85 to 0.40 per eV per atom. So large a change may come from a sharp peak, and is then unreliable.", "The moments vanish in a run with spin–orbit coupling, so the magnetic order that is given may exist only without it."]}, "run_times": {"this_property": ["r²SCAN single point with electric field gradients, 2 runs (4 atoms, spin-polarised): 2.6 min (15,876 k-points) and 3.9 min (6,300 k-points) on 16 vCPUs.", "r²SCAN single point (4 atoms, 3,168 k-points, spin-polarised): 1.8 min on 16 vCPUs (Intel Xeon).", "Together these used 2.2 vCPU-hours."]}}